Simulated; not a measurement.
{"formula": "Ca2PtO4", "space_group": "Pbca", "property": "refractive index and optical absorption", "method": {"name": "r²SCAN by independent particles, moved to HSE06's gap, without excitons, local fields, phonons or spin–orbit coupling", "program": "dft", "known_error": "In our tests on 54 crystals with direct gaps over 1.2 eV, it missed the refractive index measured below the gap by 3% on average, while Abbe numbers were about a quarter too high, and absorption near the edge was often only half the measured."}, "notes": ["If p, d or f levels of Pt form a band edge, spin–orbit coupling mixes them, which can brighten a weak or forbidden transition, though not one that parity forbids, and can shrink the spread between polarisations.", "The onsets share the error of HSE06's gap. We have no test on such crystals, and in our tests on nine compounds of Pd, Pt or Ir without moments, none an oxide, fluoride or chloride, HSE06 missed the measured gap by 0.3 eV on average, either way.", "The remaining notes are on the crystal's structure and ground state.", "In our tests on compounds of Rh, Ir, Pd, Pt or Au with oxygen or a halogen, the gap in r²SCAN was typically 30 to 50% narrower than HSE06's, which may itself be too wide."], "caution": "Some of these results are doubtful; see the notes after them.", "structure": {"cell": {"a": 5.168, "b": 5.68, "c": 12.088}, "sites": [["Ca", "8c", -0.0039, 0.0764, 0.3471], ["Pt", "4a", 0, 0, 0], ["O", "8c", 0.0659, 0.0164, 0.8339], ["O", "8c", 0.181, 0.1937, 0.5357]], "relaxed_in": "r²SCAN", "starting_structure": "a calculated one from the Alexandria database"}, "values": {"refractive_index_at_long_wavelengths": 2.33, "electronic_permittivity": 5.42, "refractive_index_at_589_nm": 2.49, "refractive_index_at_589_nm_by_polarisation": {"along a": 2.55, "along b": 2.64, "along c": 2.28}, "birefringence_at_long_wavelengths": 0.222, "birefringence_at_589_nm": 0.354, "abbe_number": null, "onset_of_direct_absorption_at_1_per_μm_eV": 2.61, "onset_above_band_gap_eV": 0.2, "onset_of_direct_absorption_at_10_per_μm_eV": 3.19, "direct_absorption_at_589_nm_per_μm": 0, "efficiency_of_an_ideal_solar_cell_0.5_μm_thick_by_direct_absorption_percent": 9.6}, "ground_state": {"method": "r²SCAN", "program": "dft", "energy_above_hull_meV_per_atom": 36, "magnetic_order": "none"}, "notes_on_the_results": {"notes": ["Every transition is moved up by 1.15 eV, which makes the least direct gap 2.41 eV, as in HSE06. That is also its band gap.", "The transition across r²SCAN's least direct gap, at Γ, is forbidden or nearly so: its Kane energy 2|p|²/m is under 0.01 eV. The first transition at that point whose mean Kane energy is 1 eV or more lies 2.47 eV higher.", "Some polarisation reaches 1 per μm at 2.58 eV, and at 3.03 eV all of them do, a spread of 0.45 eV. By axis, it is first reached at 2.58 eV along a, 2.62 eV along b and 3.03 eV along c.", "Up to 9 eV, the mean ε₂, smoothed by 0.1 eV, has peaks of 4.4 at 3.4 eV, 4.6 at 4.0 eV, 5.0 at 4.5 eV and 6.8 at 7.0 eV.", "The mean index rises by 0.2034 from 656 to 486 nm, for an Abbe number of 7.3, which doesn't count, since the crystal absorbs at or near those wavelengths.", "Sunlight (AM1.5G) offers 7.3 mA/cm² above the band gap of 2.41 eV, of which a film 500 nm thick on a mirror, with no reflection at its front, absorbs 4.9. With only the radiative loss of a perfect absorber with that gap, a film's efficiency would be 9.6%.", "Spin–orbit coupling, which is left out, narrows the least direct gap by 0.10 eV, and may move the onsets by as much.", "The remaining notes are on the crystal's structure and ground state.", "The crystal lies 36 meV per atom above another structure of this formula, one from OQMD in space group Pbam."]}, "run_times": {"this_property": ["HSE06 single point with band energies (28 atoms, 64 k-points, bands at 1 k-point): 42 s on 32 vCPUs (Intel Xeon).", "r²SCAN single point with independent-particle optics (28 atoms, 48 k-points, 24-point k-mesh for the optics, 263 bands, k·p interpolation between the k-points): 3.9 min on 4 vCPUs (Intel Xeon).", "r²SCAN single point with independent-particle optics (28 atoms, 48 k-points, 1 k-point for the optics, 96 empty bands): 56 s on 4 vCPUs (Intel Xeon).", "Together these used 42 vCPU-minutes."]}}